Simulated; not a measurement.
{"formula": "BaCaCrF7", "space_group": "P2/c", "property": "electric field gradients and quadrupole couplings", "method": {"name": "r²SCAN+U (U = 1 eV on Cr)", "program": "dft", "known_error": "In our tests on 74 crystals, none a known magnet or with a U, 83 quadrupole couplings lay typically 10% from the measured ones, but small ones can be far off, and in four salts with nearly degenerate d orbitals Fe's Mössbauer splittings were mostly 1.6 to 3 times too large."}, "notes": ["The gradients are for atoms at rest. Vzz is the tensor's principal value of largest size. A coupling is the size of eQVzz/h, for the isotope's tabulated quadrupole moment Q (Stone, IAEA, INDC(NDS)-0833, 2021). A site's number counts its element's sites in the structure's order.", "The gradients are those of the magnetic state, whose order, uneven filling of the orbitals or slight distortion can give a site a gradient or an asymmetry that the structure's symmetry forbids. Where it makes a site's atoms differ, the largest is given. An NQR line leaves out the hyperfine field of that order, which would split it.", "The remaining notes are on the crystal's structure and ground state.", "In our tests on five chlorides and bromides, the gap in r²SCAN with a U was up to 1.5 eV too narrow. We have tested no fluoride, whose gap may be several eV too narrow.", "r²SCAN+U can choose the wrong magnetic order, or give one to a crystal that really has none."], "caution": "Some of these results are doubtful; see the notes after them.", "structure": {"cell": {"a": 5.409, "b": 5.429, "c": 19.609, "beta": 103.84}, "sites": [["Ba", "4g", 0.1825, 0.2413, 0.4316], ["Ca", "2e", 0, 0.6746, 0.25], ["Ca", "2f", 0.5, 0.2062, 0.25], ["Cr", "4g", 0.3159, 0.2238, 0.6195], ["F", "4g", 0.0055, 0.2845, 0.9436], ["F", "4g", 0.1487, 0.0235, 0.6774], ["F", "4g", 0.2352, 0.3699, 0.3093], ["F", "4g", 0.2502, 0.4973, 0.675], ["F", "4g", 0.3417, 0.0563, 0.0632], ["F", "4g", 0.3733, 0.1307, 0.8155], ["F", "4g", 0.4683, 0.4091, 0.5605]], "relaxed_in": "r²SCAN+U (U = 1 eV on Cr)", "starting_structure": "a calculated one from the Materials Project"}, "values": {"sites": {"Ba": {"Vzz_1e21_V_per_m2": 7.56, "asymmetry": 0.54, "Vzz_axis": "at 85° to its shortest bond (to F)", "isotope": "137Ba", "quadrupole_coupling_size_MHz": 43.1, "highest_NQR_line_MHz": 22.6}, "Ca1": {"Vzz_1e21_V_per_m2": 2.48, "asymmetry": 0.08, "isotope": "43Ca", "quadrupole_coupling_size_MHz": 2.44, "highest_NQR_line_MHz": 0.524}, "Ca2": {"Vzz_1e21_V_per_m2": -3.0, "asymmetry": 0.71, "isotope": "43Ca", "quadrupole_coupling_size_MHz": 2.96, "highest_NQR_line_MHz": 0.601}, "Cr": {"Vzz_1e21_V_per_m2": -0.72, "asymmetry": 0.82, "isotope": "53Cr", "quadrupole_coupling_size_MHz": 2.6, "highest_NQR_line_MHz": 1.44}, "F1": {"Vzz_1e21_V_per_m2": 6.64, "asymmetry": 0.13}, "F2": {"Vzz_1e21_V_per_m2": 5.44, "asymmetry": 0.19}, "F3": {"Vzz_1e21_V_per_m2": -2.47, "asymmetry": 0.2}, "F4": {"Vzz_1e21_V_per_m2": 6.48, "asymmetry": 0.12}, "F5": {"Vzz_1e21_V_per_m2": 6.85, "asymmetry": 0.13}, "F6": {"Vzz_1e21_V_per_m2": 7.0, "asymmetry": 0.26}, "F7": {"Vzz_1e21_V_per_m2": 8.09, "asymmetry": 0.24}}}, "ground_state": {"method": "r²SCAN+U", "program": "dft", "energy_above_hull_meV_per_atom": 2, "magnetic_order": "ferromagnetic", "kind_of_order_is_decided_in_this_method": false}, "notes_on_the_results": {"notes": ["Where the asymmetry is near 1, Vzz's sign and axis say little.", "The remaining notes are on the crystal's structure and ground state.", "The magnetic order is undecided, since the lowest states are too close to rank with confidence.", "The gap depends on the order: in r²SCAN+U and on the same k-points, another state, with opposed spins and no net moment, has a gap that is 0.07 eV wider."]}, "run_times": {"this_property": ["r²SCAN+U single point with electric field gradients (40 atoms, 72 k-points, spin-polarised): 60 s on 16 vCPUs (AMD EPYC)."]}}